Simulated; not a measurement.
{"formula": "ZrPd", "space_group": "Cmcm", "property": "a structure, formation energy and energy above competing phases from up to four learned potentials", "method": {"name": "a look by learned potentials, starting from the crystal as relaxed in r²SCAN", "program": "UPET 0.3.1; MACE 0.3.16; ASE 3.30", "run_in": "the learned potential PET-MAD", "as_run": ["Learned potentials relaxed the crystal again, with its symmetry kept, so the structure and all values here come from their relaxations and not from DFT's. They give no moments and no gap. This is PET-MAD's structure."], "in_general": "Up to four learned potentials, and not DFT, relax the crystal, its elements and its likeliest competing phases: PET-MAD 1.6 and PET-OMATPES, which learned r²SCAN, and PET-OMat and MACE-MPA-0, which learned PBE. The first that suits it gives the values. None has dispersion or tells magnetic orders apart. For nine in ten dense, nonmagnetic crystals, volume was within 1% of r²SCAN's, and energy above competing phases within 25 meV per atom. ASE relaxes each structure, and our own scripts compare their energies. A gas is taken as a solid, with a fixed correction to r²SCAN's gas in the potentials that learned that functional."}, "notes": ["potential | learned from | space group | volume (Å³ per atom) | formation energy (eV per atom) | height above the lowest mixture (meV per atom) | height above the formula's lowest other listed structure (meV per atom)", "Fixed settings of the potentials' relaxations of a crystal and its competing phases, unless a run says otherwise: BFGS moves the atoms and the cell together, in steps of up to 0.15 Å, until the forces are under 0.003 eV/Å or ten energies in a row lie within 0.04 meV per atom. It stops after 300 steps, or fewer in a cell of over 20 atoms, and has then settled only if its energy moved by under 2 meV per atom in the last fifth of those steps."], "structure": {"cell": {"a": 3.369, "b": 10.413, "c": 4.338}, "sites": [["Zr", "4c", 0, 0.1408, 0.25], ["Pd", "4c", 0, 0.4109, 0.25]], "relaxed_in": "r²SCAN", "starting_structure": "a calculated one from the Materials Project"}, "values": {"volume_in_a_learned_potential_at_its_own_relaxed_structure_in_Å³_per_atom": 19.08, "formation_energy_in_a_learned_potential_at_its_own_relaxed_structures_in_eV_per_atom": -0.69, "energy_above_competing_phases_in_a_learned_potential_at_its_own_relaxed_structures_in_meV_per_atom": -14}, "notes_on_the_results": {"notes": ["Learned potentials relaxed the crystal again, with its symmetry kept, so the structure and all values here come from their relaxations and not from DFT's. They give no moments and no gap. This is PET-MAD's structure.", "Relaxed ZrPd: space group Cmcm, 4 atoms in the primitive cell, 19.08 Å³ per atom, 8.60 g/cm³", "{\"group\": \"Cmcm\", \"cell\": {\"a\": 3.344, \"b\": 10.269, \"c\": 4.444}, \"sites\": [[\"Zr\", \"4c\", 0, 0.142, 0.25], [\"Pd\", \"4c\", 0, 0.4135, 0.25]]}", "Neighbours: Zr has 7 Pd (1 at 2.79, 4 at 2.84 and 2 at 2.88 Å) and 6 Zr (2 at 3.34 and 4 at 3.56 Å). Pd has 7 Zr (1 at 2.79, 4 at 2.84 and 2 at 2.88 Å) and 4 Pd (2 at 2.85 and 2 at 3.34 Å).", "PET-MAD | r²SCAN | Cmcm | 19.08 | −0.690 | −14 | 4", "PET-OMATPES | r²SCAN | Cmcm | 19.02 | −0.686 | −9 | 6", "PET-OMat | PBE | Cmcm | 19.06 | −0.657 | −7 | 12", "MACE-MPA-0 | PBE | Cmcm | 19.27 | −0.645 | 11 | −4", "Each potential's energies are on its own scale. It relaxed the elements too, and the listed phases that were likeliest to compete: 7 compounds of other formulas and one other structure of this formula. In PET-MAD the energy above these competing phases is −14 meV per atom, which is the height above the mixture. The crystal lies within 5 meV per atom of the lowest other listed structure in that potential, which counts as a tie.", "In each potential, the lowest mixture is 65% Zr₇Pd₁₀ (structure by analogy, space group Cmce) and 35% Zr₂Pd (from the Materials Project, space group I4/mmm), by atoms. In each potential, the formula's lowest other listed structure is ZrPd (from Alexandria, space group Pnma).", "Relaxing the crystal took 16 steps in PET-MAD, 16 steps in PET-OMATPES (from PET-MAD's result), 17 steps in PET-OMat and 18 steps in MACE-MPA-0."]}, "run_times": {"this_calculation": ["The learned potentials MACE-MPA-0, PET-MAD, PET-OMat and PET-OMATPES, relaxation in each, 14 runs: from 15 s (4 atoms) to 37 s (34 atoms) on 4 vCPUs, summing to 6.0 min."]}}